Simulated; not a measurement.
{"formula": "Cs2Ni3S4", "space_group": "P6_3/mmc", "property": "point defect", "of": {"defect": "P on S's site", "site": ["S", "4e", 0, 0, 0.1548]}, "method": {"name": "HSE06 supercell at one k-point, with the atoms held where r²SCAN+rVV10 left them after a search in PBEsol, and corrected for its size", "program": "VASP 6.6.1, with our DFT code for the band gap and the permittivities, and pydefect 0.10.1 for the correction"}, "notes": ["The remaining notes are on the crystal's structure and ground state.", "The gap in r²SCAN+rVV10 is typically 20 to 30% too narrow, by our tests."], "caution": "Some of these results are doubtful; see the notes after them.", "values": {}, "structure": {"cell": {"a": 5.81, "c": 14.951}, "sites": [["Cs", "4f", "1/3", "2/3", 0.0877], ["Ni", "6h", 0.8337, 0.6674, 0.25], ["S", "4e", 0, 0, 0.1548], ["S", "4f", "1/3", "2/3", 0.6548]], "relaxed_in": "r²SCAN+rVV10", "starting_structure": "a calculated one from the Materials Project"}, "ground_state": {"method": "r²SCAN+rVV10", "program": "our DFT code", "energy_above_hull_meV_per_atom": 0, "magnetic_order": "none"}, "notes_on_the_results": {"notes": ["Charges from +1 to −1 were calculated, in a supercell of 54 atoms whose images lie 10.1 Å apart. There, at one mean-value k-point, away from Γ, VASP relaxed nine defect structures with PBEsol, and then, with r²SCAN+rVV10, the best at each charge that the defect held. A relaxation stops, often at its first step in the second functional, once it is predicted to gain under 4 meV more in the first or 8 meV in the second, and that gain is counted. One that runs out of steps may have up to 50 meV left. The size correction (after Kumagai and Oba) uses a static permittivity of 6.4 to 8.9 by axis. Of two sites it is on the one that is lowest at a charge of −1, by 0.05 eV in PBEsol. Its other charges were started only there, and on another site its levels may differ.", "VASP then ran HSE06 on four of the defect's structures and on the perfect cell, with the atoms held. Those are the states that were stable in r²SCAN or might become so, and the hybrid hasn't tested any other charge. The valence-band top is the perfect cell's highest level, moved by r²SCAN's step from its k-point to the true top, and the gap of 2.4 eV is HSE06's by our DFT code.", "Its levels in HSE06 aren't settled, since not every run finished soundly.", "Counting from the valence-band top, the study from r²SCAN+rVV10's energies, in the same gap, has (+1/0) at 0.60 eV; (0/−1) at 1.38 eV.", "These further numbers aren't settled. By HSE06's own states, at 0 and −1, (0/−1) lies 1.18 eV below the conduction-band bottom.", "Another form of this crystal is 3 meV per atom lower, so this one may be unstable to a distortion that this supercell can't hold."], "on_the_method": {"known_error": "Only two deep acceptors' levels were checked, which were 0.06 and 0.13 eV deeper than measured."}}, "run_times": {"this_property": ["Our DFT code, r²SCAN single point, 2 runs (18 atoms): 14 s (32 k-points) and 19 s (147 k-points) on 4 vCPUs (AMD EPYC).", "Our DFT code, r²SCAN single point with band energies, 3 runs (18 atoms, 32 k-points): from 10 s (bands at 33 k-points) to 11 s (bands at 42 k-points) on 16 vCPUs (AMD EPYC), summing to 31 s.", "Our DFT code, HSE06 single point with band energies (18 atoms, 50 k-points, bands at 3 k-points): 3.4 min on 16 vCPUs (AMD EPYC).", "Our DFT code, r²SCAN single point with band energies (18 atoms, 50 k-points, bands at 4 k-points): 12 s on 4 vCPUs (AMD EPYC).", "Our DFT code, r²SCAN DFPT Γ-point phonons, permittivity and Born charges with their ground state (18 atoms, 81 k-points, further k-points of its own for the field's response): 85 s on 16 vCPUs (AMD EPYC).", "pydefect, finite-size charge corrections, 16 runs: 2 to 4 s each on 4 vCPUs, summing to 39 s.", "Its runs, timed or not, include those on the perfect crystal, and the semilocal search for the defect's structures."]}}